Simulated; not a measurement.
{"series": "A free film of anatase (I4₁/amd) TiO2 with (101) faces, 4 layers of cations thick, in a 2×1 cell, at its crystal's own lattice, with n × (H2O taken up) on each face of the cell", "what_changes": "the number n", "about": "These values are gathered from the members' own records, and the series may have further members that aren't given here. A pair of members is compared in the methods that have both. The methods disagree on it if two put it in opposite orders, each by more than any stated margin, and it's otherwise too close to tell if one is within that margin. Signs are counted likewise. A percentage is null where the mean size is within the margin. Agreement between methods doesn't show that they're right.", "quantities": [{"quantity": "the mean surface energy of its two faces, against free H2O at 0 K, in J/m²", "methods_and_checks": ["Single points, in VASP unless another code is named, on r²SCAN+rVV10 structures that the learned potential PET-MAD searched, at 0 K with static nuclei. One-shot HSE06 is HSE06's energy and levels on r²SCAN+rVV10's orbitals, without self-consistency. r²SCAN+rVV10's adsorption energies of water, with no vibrations, against 10 heats measured on oxides' powders: 39% off on average (our mark is 25%), and 10 are too large in size; the changes between them are 59% off (mark 50%), and 26 of 33 go the right way. This missed our marks. r²SCAN+rVV10's adsorption energies of water and ammonia, with no vibrations, against 6 from thermal desorption off single faces of TiO2 and MgO: 24% off on average (our mark is 25%), and 5 are too large in size; the changes between them are 40% off (mark 50%), and 6 of 6 go the right way. This met our marks. r²SCAN+rVV10's surface energies with water, against 7 measured on powders: 62% off on average (our mark is 25%), and 0 are too large in size; the changes between them are 92% off (mark 50%), and 13 of 17 go the right way. This missed our marks. A search with twice the effort, from another seed, found a lower form, by over 0.02 J/m², in 3 of 34 films with an ending or moved ions that keep their phase. The largest gain was 0.09 J/m², or 8% of their mean surface energy. The records give the forms so found, but a film with no such start may have missed as much."], "members": [{"member": "n = 1", "r²SCAN+rVV10": 0.415, "r²SCAN": 0.291, "PBEsol": 0.234, "LDA": 0.309, "one-shot HSE06": 0.278}, {"member": "n = 2", "r²SCAN+rVV10": 0.015, "r²SCAN": -0.05, "PBEsol": -0.077, "LDA": -0.129, "one-shot HSE06": 0.015}, {"member": "n = 4", "note": "Some of its molecules are on no cation, and its levels depend on how those are turned, so they aren't compared.", "r²SCAN+rVV10": -0.729, "r²SCAN": -0.689, "PBEsol": -0.808, "LDA": -1.207, "one-shot HSE06": -0.524}, {"member": "n = 5", "note": "Some of its molecules are on no cation, and its levels depend on how those are turned, so they aren't compared.", "r²SCAN+rVV10": -1.017, "r²SCAN": -0.932, "PBEsol": -1.079, "LDA": -1.608, "one-shot HSE06": -0.717}], "agreement": {"margin": 0.02, "all methods": {"on_each_member's_sign": {"agree": 3, "disagree": 0, "too_close_to_tell": 1}, "on_each_pair's_order": {"agree": 6, "disagree": 0}}, "r²SCAN against r²SCAN+rVV10": {"on_each_member's_sign": {"agree": 3, "disagree": 0, "too_close_to_tell": 1}, "on_each_pair's_order": {"agree": 6, "disagree": 0}, "mean_difference": -0.016, "mean_absolute_difference_as_percent_of_the_mean_size": 14.4, "mean_absolute_difference_in_changes_between_members_as_percent_of_their_mean_size": 14.5}, "PBEsol against r²SCAN+rVV10": {"on_each_member's_sign": {"agree": 3, "disagree": 0, "too_close_to_tell": 1}, "on_each_pair's_order": {"agree": 6, "disagree": 0}, "mean_difference": -0.104, "mean_absolute_difference_as_percent_of_the_mean_size": 19.0, "mean_absolute_difference_in_changes_between_members_as_percent_of_their_mean_size": 7.3}, "LDA against r²SCAN+rVV10": {"on_each_member's_sign": {"agree": 3, "disagree": 0, "too_close_to_tell": 1}, "on_each_pair's_order": {"agree": 6, "disagree": 0}, "mean_difference": -0.33, "mean_absolute_difference_as_percent_of_the_mean_size": 60.6, "mean_absolute_difference_in_changes_between_members_as_percent_of_their_mean_size": 35.5}, "one-shot HSE06 against r²SCAN+rVV10": {"on_each_member's_sign": {"agree": 3, "disagree": 0, "too_close_to_tell": 1}, "on_each_pair's_order": {"agree": 6, "disagree": 0}, "mean_difference": 0.092, "mean_absolute_difference_as_percent_of_the_mean_size": 29.5, "mean_absolute_difference_in_changes_between_members_as_percent_of_their_mean_size": 30.1}}}, {"quantity": "the film's energy over the compound's usual crystal, against free H2O at 0 K, in meV per cation", "methods_and_checks": ["Single points, in VASP unless another code is named, on r²SCAN+rVV10 structures that the learned potential PET-MAD searched, at 0 K with static nuclei. One-shot HSE06 is HSE06's energy and levels on r²SCAN+rVV10's orbitals, without self-consistency. r²SCAN+rVV10's adsorption energies of water, with no vibrations, against 10 heats measured on oxides' powders: 39% off on average (our mark is 25%), and 10 are too large in size; the changes between them are 59% off (mark 50%), and 26 of 33 go the right way. This missed our marks. r²SCAN+rVV10's adsorption energies of water and ammonia, with no vibrations, against 6 from thermal desorption off single faces of TiO2 and MgO: 24% off on average (our mark is 25%), and 5 are too large in size; the changes between them are 40% off (mark 50%), and 6 of 6 go the right way. This met our marks. r²SCAN+rVV10's surface energies with water, against 7 measured on powders: 62% off on average (our mark is 25%), and 0 are too large in size; the changes between them are 92% off (mark 50%), and 13 of 17 go the right way. This missed our marks. A search with twice the effort, from another seed, found a lower form, by over 0.02 J/m², in 3 of 34 films with an ending or moved ions that keep their phase. The largest gain was 0.09 J/m², or 8% of their mean surface energy. The records give the forms so found, but a film with no such start may have missed as much."], "members": [{"member": "n = 1", "r²SCAN+rVV10": 121.0, "r²SCAN": 45.4, "PBEsol": 7.2, "LDA": 57.4, "one-shot HSE06": -6.5}, {"member": "n = 2", "r²SCAN+rVV10": 0.2, "r²SCAN": -57.6, "PBEsol": -86.7, "LDA": -74.7, "one-shot HSE06": -86.1}, {"member": "n = 4", "note": "Some of its molecules are on no cation, and its levels depend on how those are turned, so they aren't compared.", "r²SCAN+rVV10": -224.5, "r²SCAN": -250.6, "PBEsol": -307.2, "LDA": -400.3, "one-shot HSE06": -248.7}, {"member": "n = 5", "note": "Some of its molecules are on no cation, and its levels depend on how those are turned, so they aren't compared.", "r²SCAN+rVV10": -311.2, "r²SCAN": -323.9, "PBEsol": -389.2, "LDA": -521.3, "one-shot HSE06": -306.8}], "agreement": {"margin": 3.0, "all methods": {"on_each_member's_sign": {"agree": 2, "disagree": 1, "too_close_to_tell": 1}, "on_each_pair's_order": {"agree": 6, "disagree": 0}}, "r²SCAN against r²SCAN+rVV10": {"on_each_member's_sign": {"agree": 3, "disagree": 0, "too_close_to_tell": 1}, "on_each_pair's_order": {"agree": 6, "disagree": 0}, "mean_difference": -43.0, "mean_absolute_difference_as_percent_of_the_mean_size": 26.2, "mean_absolute_difference_in_changes_between_members_as_percent_of_their_mean_size": 14.5}, "PBEsol against r²SCAN+rVV10": {"on_each_member's_sign": {"agree": 3, "disagree": 0, "too_close_to_tell": 1}, "on_each_pair's_order": {"agree": 6, "disagree": 0}, "mean_difference": -90.3, "mean_absolute_difference_as_percent_of_the_mean_size": 55.0, "mean_absolute_difference_in_changes_between_members_as_percent_of_their_mean_size": 7.3}, "LDA against r²SCAN+rVV10": {"on_each_member's_sign": {"agree": 3, "disagree": 0, "too_close_to_tell": 1}, "on_each_pair's_order": {"agree": 6, "disagree": 0}, "mean_difference": -131.0, "mean_absolute_difference_as_percent_of_the_mean_size": 79.8, "mean_absolute_difference_in_changes_between_members_as_percent_of_their_mean_size": 35.5}, "one-shot HSE06 against r²SCAN+rVV10": {"on_each_member's_sign": {"agree": 2, "disagree": 1, "too_close_to_tell": 1}, "on_each_pair's_order": {"agree": 6, "disagree": 0}, "mean_difference": -58.4, "mean_absolute_difference_as_percent_of_the_mean_size": 36.9, "mean_absolute_difference_in_changes_between_members_as_percent_of_their_mean_size": 30.1}}}, {"quantity": "the film's gap, in eV", "methods_and_checks": ["Single points, in VASP unless another code is named, on r²SCAN+rVV10 structures that the learned potential PET-MAD searched, at 0 K with static nuclei. One-shot HSE06 is HSE06's energy and levels on r²SCAN+rVV10's orbitals, without self-consistency. The crystals' ionisation energies in HSE06, one-shot or self-consistent, against 9 from photoemission on oxides and GaN: 7% off on average (our mark is 10%), and 3 are too large in size; the changes between them are 71% off (mark 50%), and 24 of 27 go the right way. This missed our marks. A search with twice the effort, from another seed, found a lower form, by over 0.02 J/m², in 3 of 34 films with an ending or moved ions that keep their phase. The largest gain was 0.09 J/m², or 8% of their mean surface energy. The records give the forms so found, but a film with no such start may have missed as much. With hydrogen on the faces, the levels depend on which of several nearly tied arrangements is lowest. In 33 of our first 94 watered films with several forms, those within 0.1 eV of each other differed by over 0.5 eV in the vacuum's step, and by up to 1.9 eV, or 30% of an ionisation energy. One-shot gaps are wider than self-consistent ones by 10% in TiO2, 32% in CeO2, and within 5% of them in our other compounds that had both."], "members": [{"member": "n = 1", "r²SCAN+rVV10": 2.68, "one-shot HSE06": 4.21}, {"member": "n = 2", "r²SCAN+rVV10": 2.65, "one-shot HSE06": 4.18}, {"member": "n = 4", "note": "Some of its molecules are on no cation, and its levels depend on how those are turned, so they aren't compared."}, {"member": "n = 5", "note": "Some of its molecules are on no cation, and its levels depend on how those are turned, so they aren't compared."}], "agreement": {"margin": 0.05, "one-shot HSE06 against r²SCAN+rVV10": {"on_each_member's_sign": {"agree": 2, "disagree": 0}, "on_each_pair's_order": {"agree": 0, "disagree": 0, "too_close_to_tell": 1}, "mean_difference": 1.53, "mean_absolute_difference_as_percent_of_the_mean_size": 57.4, "mean_absolute_difference_in_changes_between_members_as_percent_of_their_mean_size": null}}}, {"quantity": "the crystal's ionisation energy through the film's faces, as their mean, in eV", "methods_and_checks": ["Single points, in VASP unless another code is named, on r²SCAN+rVV10 structures that the learned potential PET-MAD searched, at 0 K with static nuclei. One-shot HSE06 is HSE06's energy and levels on r²SCAN+rVV10's orbitals, without self-consistency. The crystals' ionisation energies in HSE06, one-shot or self-consistent, against 9 from photoemission on oxides and GaN: 7% off on average (our mark is 10%), and 3 are too large in size; the changes between them are 71% off (mark 50%), and 24 of 27 go the right way. This missed our marks. A search with twice the effort, from another seed, found a lower form, by over 0.02 J/m², in 3 of 34 films with an ending or moved ions that keep their phase. The largest gain was 0.09 J/m², or 8% of their mean surface energy. The records give the forms so found, but a film with no such start may have missed as much. With hydrogen on the faces, the levels depend on which of several nearly tied arrangements is lowest. In 33 of our first 94 watered films with several forms, those within 0.1 eV of each other differed by over 0.5 eV in the vacuum's step, and by up to 1.9 eV, or 30% of an ionisation energy. One-shot gaps are wider than self-consistent ones by 10% in TiO2, 32% in CeO2, and within 5% of them in our other compounds that had both."], "members": [{"member": "n = 1", "r²SCAN+rVV10": 7.19, "one-shot HSE06": 7.89}, {"member": "n = 2", "r²SCAN+rVV10": 6.64, "one-shot HSE06": 7.34}, {"member": "n = 4", "note": "Some of its molecules are on no cation, and its levels depend on how those are turned, so they aren't compared."}, {"member": "n = 5", "note": "Some of its molecules are on no cation, and its levels depend on how those are turned, so they aren't compared."}], "agreement": {"margin": 0.05, "one-shot HSE06 against r²SCAN+rVV10": {"on_each_member's_sign": {"agree": 2, "disagree": 0}, "on_each_pair's_order": {"agree": 1, "disagree": 0}, "mean_difference": 0.7, "mean_absolute_difference_as_percent_of_the_mean_size": 10.1, "mean_absolute_difference_in_changes_between_members_as_percent_of_their_mean_size": 0.0}}}, {"quantity": "the energy of the change from the bare film, against free H2O at 0 K, in eV for each (H2O taken up)", "methods_and_checks": ["Single points, in VASP unless another code is named, on r²SCAN+rVV10 structures that the learned potential PET-MAD searched, at 0 K with static nuclei. One-shot HSE06 is HSE06's energy and levels on r²SCAN+rVV10's orbitals, without self-consistency. r²SCAN+rVV10's adsorption energies of water, with no vibrations, against 10 heats measured on oxides' powders: 39% off on average (our mark is 25%), and 10 are too large in size; the changes between them are 59% off (mark 50%), and 26 of 33 go the right way. This missed our marks. r²SCAN+rVV10's adsorption energies of water and ammonia, with no vibrations, against 6 from thermal desorption off single faces of TiO2 and MgO: 24% off on average (our mark is 25%), and 5 are too large in size; the changes between them are 40% off (mark 50%), and 6 of 6 go the right way. This met our marks. r²SCAN+rVV10's surface energies with water, against 7 measured on powders: 62% off on average (our mark is 25%), and 0 are too large in size; the changes between them are 92% off (mark 50%), and 13 of 17 go the right way. This missed our marks. A search with twice the effort, from another seed, found a lower form, by over 0.02 J/m², in 3 of 34 films with an ending or moved ions that keep their phase. The largest gain was 0.09 J/m², or 8% of their mean surface energy. The records give the forms so found, but a film with no such start may have missed as much."], "members": [{"member": "n = 1", "r²SCAN+rVV10": -1.036, "r²SCAN": -0.907, "PBEsol": -0.846, "LDA": -1.142, "one-shot HSE06": -0.717}, {"member": "n = 2", "r²SCAN+rVV10": -1.001, "r²SCAN": -0.865, "PBEsol": -0.799, "LDA": -1.1, "one-shot HSE06": -0.677}, {"member": "n = 4", "note": "Some of its molecules are on no cation, and its levels depend on how those are turned, so they aren't compared.", "r²SCAN+rVV10": -0.95, "r²SCAN": -0.819, "PBEsol": -0.84, "LDA": -1.201, "one-shot HSE06": -0.664}, {"member": "n = 5", "note": "Some of its molecules are on no cation, and its levels depend on how those are turned, so they aren't compared.", "r²SCAN+rVV10": -0.899, "r²SCAN": -0.772, "PBEsol": -0.803, "LDA": -1.154, "one-shot HSE06": -0.624}], "agreement": {"margin": 0.03, "all methods": {"on_each_member's_sign": {"agree": 4, "disagree": 0}, "on_each_pair's_order": {"agree": 2, "disagree": 3, "too_close_to_tell": 1}}, "r²SCAN against r²SCAN+rVV10": {"on_each_member's_sign": {"agree": 4, "disagree": 0}, "on_each_pair's_order": {"agree": 6, "disagree": 0}, "mean_difference": 0.131, "mean_absolute_difference_as_percent_of_the_mean_size": 13.5, "mean_absolute_difference_in_changes_between_members_as_percent_of_their_mean_size": 6.3}, "PBEsol against r²SCAN+rVV10": {"on_each_member's_sign": {"agree": 4, "disagree": 0}, "on_each_pair's_order": {"agree": 3, "disagree": 1, "too_close_to_tell": 2}, "mean_difference": 0.149, "mean_absolute_difference_as_percent_of_the_mean_size": 15.4, "mean_absolute_difference_in_changes_between_members_as_percent_of_their_mean_size": 86.1}, "LDA against r²SCAN+rVV10": {"on_each_member's_sign": {"agree": 4, "disagree": 0}, "on_each_pair's_order": {"agree": 2, "disagree": 3, "too_close_to_tell": 1}, "mean_difference": -0.178, "mean_absolute_difference_as_percent_of_the_mean_size": 18.3, "mean_absolute_difference_in_changes_between_members_as_percent_of_their_mean_size": 132.7}, "one-shot HSE06 against r²SCAN+rVV10": {"on_each_member's_sign": {"agree": 4, "disagree": 0}, "on_each_pair's_order": {"agree": 5, "disagree": 0, "too_close_to_tell": 1}, "mean_difference": 0.301, "mean_absolute_difference_as_percent_of_the_mean_size": 31.0, "mean_absolute_difference_in_changes_between_members_as_percent_of_their_mean_size": 39.0}}}, {"quantity": "the mean surface stress, in N/m", "methods_and_checks": ["Single points, in VASP unless another code is named, on r²SCAN+rVV10 structures that the learned potential PET-MAD searched, at 0 K with static nuclei. One-shot HSE06 is HSE06's energy and levels on r²SCAN+rVV10's orbitals, without self-consistency. It hasn't been checked against measurements. A search with twice the effort, from another seed, found a lower form, by over 0.02 J/m², in 3 of 34 films with an ending or moved ions that keep their phase. The largest gain was 0.09 J/m², or 8% of their mean surface energy. The records give the forms so found, but a film with no such start may have missed as much."], "members": [{"member": "n = 1", "r²SCAN+rVV10": 2.36}, {"member": "n = 2", "r²SCAN+rVV10": 2.62}, {"member": "n = 4", "note": "Some of its molecules are on no cation, and its levels depend on how those are turned, so they aren't compared.", "r²SCAN+rVV10": 0.45}, {"member": "n = 5", "note": "Some of its molecules are on no cation, and its levels depend on how those are turned, so they aren't compared.", "r²SCAN+rVV10": 0.59}]}]}